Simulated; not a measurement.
{"formula": "AlPO4·2H2O", "space_group": "P2_1/c", "property": "band gap under pressure", "method": {"name": "r²SCAN, from cells of slightly less and more volume with the shape and atoms relaxed, at 0 K", "program": "dft", "known_error": "In our tests of r²SCAN on nine mostly stiff crystals without moments, the gap's dE/d ln V was on average 1.0 eV from the measured one and its dE/dP 7 meV per GPa, though a soft crystal's error per GPa can be many times that."}, "notes": ["The remaining notes are on the crystal's structure and ground state.", "The gap in r²SCAN is typically 20 to 30% too narrow, by our tests."], "caution": "Some of these results are doubtful; see the notes after them.", "values": {"gap_slope_with_pressure_meV_per_GPa": null, "gap_slope_with_log_volume_eV": null, "least_direct_gap_slope_with_log_volume_eV": null, "hydrostatic_bulk_modulus_GPa": null}, "structure": {"cell": {"a": 5.167, "b": 9.56, "c": 9.816, "beta": 121}, "sites": [["Al", "4e", 0.102, 0.1769, 0.1971], ["H", "4e", 0.1158, 0.04, 0.7721], ["H", "4e", 0.2944, 0.1657, 0.5004], ["H", "4e", 0.394, 0.5638, 0.322], ["H", "4e", 0.4364, 0.6698, 0.0292], ["P", "4e", 0.2733, 0.6446, 0.682], ["O", "4e", 0.09, 0.6754, 0.7625], ["O", "4e", 0.1296, 0.7163, 0.5193], ["O", "4e", 0.189, 0.557, 0.3044], ["O", "4e", 0.2837, 0.0155, 0.1674], ["O", "4e", 0.3522, 0.1422, 0.4228], ["O", "4e", 0.4053, 0.2027, 0.7124]], "relaxed_in": "r²SCAN", "starting_structure": "a measured one from the Crystallography Open Database"}, "ground_state": {"method": "r²SCAN", "program": "dft", "energy_above_hull_meV_per_atom": 0, "band_gap_eV": 6.39, "magnetic_order": "none"}, "notes_on_the_results": {"notes": ["Under pressure the cell's shape doesn't follow smoothly, so the numbers that follow may be far off, and don't count as results. With 2% less and more volume (steps of 0.02 in ln V), and the shape and atoms relaxed, the pressure changes by +1.45 and −1.47 GPa, which is a bulk modulus of 73.0 GPa. Each 1% of volume changes a by 0.12%, b by 0.63% and c by 0.16%, and the angles too. The r²SCAN gap changes by +77 meV when squeezed and by −77 meV when stretched, so dE/d ln V is −3.85 eV and dE/dP is 52.8 meV per GPa. The least direct gap changes by +77 meV when squeezed and by −76 meV when stretched, so its dE/d ln V is −3.83 eV and its dE/dP is 52.5 meV per GPa.", "Its elastic constants didn't settle whether the structure is mechanically stable, and these results are for it with its symmetry kept."]}, "run_times": {"this_property": ["r²SCAN relaxation in a fixed cell, 9 runs (48 atoms, 108 k-points): from 20 s (1 step) to 50 s (7 steps) on 16 vCPUs (AMD EPYC), summing to 5.5 min.", "r²SCAN single point with band energies, 3 runs (48 atoms, 24 k-points, bands at 68 k-points): 16 to 20 s each on 16 vCPUs (AMD EPYC), summing to 55 s.", "Together these used 1.7 vCPU-hours."]}}